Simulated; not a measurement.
{"material": "amorphous Si₆₇B₂₁Al₁₂ oxide", "family": "silicate glasses and oxynitrides", "design": {"base": "Si", "second": "B", "second_percent": 21, "third": "Al", "third_percent": 12, "fourth": null, "fourth_percent": 0, "nitrogen": 0}, "nominal_atomic_percent": {"Al": 4.23, "B": 7.41, "O": 64.73, "Si": 23.63}, "method": "One cell of this glass, which learned potentials quenched from the melt and DFT then relaxed. One cell's values scatter about the glass's. Springs kept the hot anions from pairing. So fast a quench leaves more disorder than a real glass has, and the composition may really crystallise or unmix. VASP then calculated the cells in r²SCAN+rVV10 at one k-point, without spin. A cell counts as relaxed if no force is over 0.15 eV/Å. A learned potential proposes how the ions follow a strain or a field, and directions in which it slides are pinned. That can leave one cell's modulus a fifth too high. The moduli are Voigt's averages, an upper bound. Neighbours are counted within 1.32 times the cation's usual distance to its three nearest anions, and their means are over the cations. The mean bond length averages each kind of bond's median. The formation energy is from the elements' crystals and molecules, whose runs had their own cutoff and k-meshes, with no correction. The electrons' responses are plain r²SCAN's. The spectrum is of independent electrons on a finer mesh, with the empty bands raised by HSE06's shift. Tauc's line is fitted where α is 30,000 to 200,000 per cm, and no gap is given where it ends well below the cells' lowest transitions. The index is at 633 nm, from ε∞ in a finite field, with that spectrum's dispersion.", "check_against_measurements": {"summary": "Against measurements on dense films and bulk glasses of oxides and oxynitrides, this method's mean error, and its root-mean-square error in a change, were: density 1% low and 5% (45 cases); Young's modulus 18% low and 21% (29 cases); index 1% high and 3% (34 cases); dielectric constant κ 3% low and 37% (76 cases); Tauc gap 13% low and 23% (31 cases, and 1 with no value). Over amorphous materials of all sorts, they were 1% high and 2% for 50 bond lengths, and 1% high and 13% for 53 coordination numbers. No formation energy or thermal conductivity was compared.", "properties": {"density": {"bar": "met", "least_change_taken_as_resolved": "12%"}, "Young's modulus": {"bar": "missed, with an error in a change of 21% (23% among films), against a bar of 11% and 64% for predicting no change", "least_change_taken_as_resolved": "26%"}, "refractive index": {"bar": "missed, with an error in a change of 4.1% among films, against a bar of 3.5% and 19% for predicting no change", "least_change_taken_as_resolved": "7%"}, "dielectric constant κ": {"bar": "missed, with an error in a change of 37% (45% among films), against a bar of 15% and 90% for predicting no change", "least_change_taken_as_resolved": "57%"}, "Tauc gap": {"bar": "missed, with an error in a change of 23%, against a bar of 9% and 39% for predicting no change", "least_change_taken_as_resolved": "26%"}, "mean bond length": {"bar": "missed, with an error in a change of 2.7% among films, against a bar of 2% and 22% for predicting no change", "least_change_taken_as_resolved": "4%"}, "mean coordination number": {"bar": "missed, with an error in a change of 13% (15% among films), against a bar of 10% and 69% for predicting no change", "least_change_taken_as_resolved": "17%"}}}, "atoms_in_the_cell": {"Al": 4, "B": 8, "O": 66, "Si": 24}, "density_g_per_cm3": 2.47, "youngs_modulus_gpa": 88.033, "mean_coordination": 3.833, "mean_bond_length_angstrom": 1.59, "formation_energy_ev_per_atom": -2.895, "static_dielectric_constant": 4.563, "refractive_index": 1.533, "tauc_gap_ev": 7.6, "bulk_modulus_gpa": 55.704, "shear_modulus_gpa": 35.595, "electronic_dielectric_constant": 2.323, "hse06_gap_between_levels_at_gamma_ev": 6.856, "failures": [], "structure_from_the_learned_potential": {"cubic_cell_side_angstrom": 10.899, "positions_angstrom": {"Al": [[1.217, 5.373, 10.04], [10.493, 0.617, 10.119], [0.948, 4.35, 7.429], [3.907, 0.457, 2.235]], "B": [[10.014, 3.337, 9.331], [7.375, 5.514, 0.285], [10.878, 7.093, 0.752], [1.274, 0.441, 1.356], [9.311, 9.145, 9.07], [0.08, 9.176, 2.135], [4.971, 2.799, 6.868], [8.057, 10.522, 10.659]], "O": [[9.703, 4.755, 3.656], [2.508, 1.258, 6.259], [7.104, 0.938, 5.15], [6.358, 10.576, 7.345], [8.543, 9.627, 4.742], [2.206, 1.332, 1.985], [7.654, 6.031, 8.087], [7.826, 0.324, 2.706], [6.837, 5.068, 4.027], [10.863, 0.455, 6.514], [8.525, 4.844, 5.925], [6.169, 2.308, 7.302], [10.836, 3.077, 6.685], [1.779, 9.714, 5.495], [8.272, 5.067, 1.253], [5.624, 8.064, 2.115], [3.42, 3.557, 1.948], [2.221, 8.948, 10.104], [8.186, 9.533, 9.687], [0.744, 10.384, 2.164], [4.745, 5.705, 1.311], [6.047, 9.817, 3.96], [9.124, 0.322, 0.167], [1.817, 10.473, 8.063], [5.764, 5.567, 6.407], [5.708, 7.339, 4.636], [9.593, 3.181, 10.667], [4.038, 5.31, 4.427], [1.04, 0.715, 0.084], [1.96, 4.784, 6.123], [4.14, 9.297, 6.485], [9.29, 8.197, 8.125], [4.464, 7.891, 10.727], [10.574, 9.809, 9.324], [0.356, 4.047, 9.179], [2.646, 7.219, 5.594], [10.871, 8.465, 0.976], [5.386, 1.261, 1.979], [5.97, 7.992, 7.767], [6.845, 10.815, 0.285], [4.148, 3.479, 7.711], [8.562, 1.314, 7.188], [0.986, 7.956, 7.954], [2.222, 5.378, 0.529], [3.727, 10.244, 0.885], [10.336, 5.858, 7.455], [10.481, 8.691, 3.296], [4.051, 3.932, 10.307], [4.509, 9.86, 9.091], [2.322, 2.78, 4.171], [4.994, 5.8, 8.789], [2.369, 5.165, 8.649], [0.715, 3.643, 2.277], [10.768, 6.221, 1.791], [7.115, 4.434, 10.352], [10.377, 7.957, 5.776], [3.723, 0.588, 3.971], [7.558, 2.412, 1.219], [0.107, 6.678, 10.366], [1.44, 5.679, 3.757], [8.563, 7.018, 4.233], [3.691, 8.782, 3.846], [8.999, 3.805, 8.429], [4.598, 2.561, 5.577], [10.378, 1.819, 8.85], [6.848, 6.757, 0.201]], "Si": [[1.525, 0.03, 6.528], [7.414, 10.629, 4.137], [8.8, 5.074, 7.483], [3.623, 4.662, 0.797], [3.08, 8.753, 5.365], [5.238, 9.439, 7.691], [10.125, 1.739, 7.191], [0.201, 5.094, 2.88], [5.404, 7.107, 0.848], [9.47, 8.332, 4.484], [1.24, 9.239, 8.901], [8.411, 5.403, 4.396], [2.525, 5.708, 4.977], [2.11, 2.896, 2.592], [6.098, 6.387, 7.769], [8.19, 3.616, 0.429], [6.877, 0.99, 1.549], [7.03, 1.044, 6.756], [3.916, 4.597, 8.837], [10.491, 7.497, 7.291], [3.33, 1.77, 4.956], [5.27, 8.48, 3.611], [5.558, 5.742, 4.815], [3.783, 9.331, 10.467]]}}, "structure_relaxed_by_dft": {"cubic_cell_side_angstrom": 10.896, "positions_angstrom": {"Al": [[1.217, 5.37, 10.037], [10.49, 0.609, 10.114], [0.941, 4.358, 7.425], [3.901, 0.46, 2.238]], "B": [[10.022, 3.329, 9.332], [7.371, 5.51, 0.286], [10.875, 7.084, 0.75], [1.278, 0.436, 1.364], [9.305, 9.138, 9.056], [0.091, 9.167, 2.139], [4.976, 2.819, 6.867], [8.047, 10.511, 10.653]], "O": [[9.7, 4.747, 3.661], [2.514, 1.26, 6.26], [7.114, 0.953, 5.149], [6.339, 10.589, 7.333], [8.538, 9.62, 4.762], [2.213, 1.337, 1.984], [7.656, 6.032, 8.087], [7.822, 0.31, 2.709], [6.83, 5.049, 4.025], [10.857, 0.457, 6.5], [8.52, 4.841, 5.928], [6.179, 2.328, 7.297], [10.831, 3.081, 6.684], [1.774, 9.714, 5.481], [8.266, 5.057, 1.264], [5.646, 8.079, 2.112], [3.417, 3.567, 1.95], [2.22, 8.952, 10.098], [8.177, 9.523, 9.675], [0.764, 10.374, 2.182], [4.751, 5.715, 1.322], [6.043, 9.817, 3.985], [9.117, 0.32, 0.159], [1.813, 10.468, 8.048], [5.757, 5.571, 6.405], [5.701, 7.327, 4.622], [9.596, 3.176, 10.67], [4.031, 5.3, 4.423], [1.034, 0.705, 0.091], [1.962, 4.79, 6.131], [4.13, 9.295, 6.484], [9.296, 8.187, 8.111], [4.459, 7.892, 10.734], [10.572, 9.802, 9.316], [0.367, 4.04, 9.181], [2.645, 7.219, 5.588], [0.001, 8.458, 0.974], [5.381, 1.26, 1.985], [5.981, 8.001, 7.749], [6.836, 10.799, 0.295], [4.156, 3.499, 7.712], [8.561, 1.307, 7.199], [0.995, 7.945, 7.951], [2.22, 5.396, 0.531], [3.715, 10.244, 0.894], [10.341, 5.845, 7.453], [10.458, 8.687, 3.288], [4.051, 3.947, 10.31], [4.509, 9.852, 9.09], [2.318, 2.788, 4.17], [4.997, 5.818, 8.793], [2.37, 5.18, 8.652], [0.711, 3.641, 2.267], [10.755, 6.218, 1.796], [7.115, 4.424, 10.346], [10.386, 7.937, 5.764], [3.72, 0.591, 3.973], [7.554, 2.403, 1.22], [0.085, 6.655, 10.36], [1.436, 5.676, 3.754], [8.553, 7.011, 4.238], [3.691, 8.783, 3.836], [9.001, 3.802, 8.432], [4.597, 2.576, 5.575], [10.385, 1.811, 8.847], [6.85, 6.757, 0.198]], "Si": [[1.523, 0.033, 6.515], [7.416, 10.626, 4.15], [8.798, 5.069, 7.486], [3.622, 4.677, 0.803], [3.077, 8.754, 5.356], [5.234, 9.441, 7.685], [10.121, 1.739, 7.186], [0.196, 5.089, 2.878], [5.411, 7.115, 0.852], [9.465, 8.326, 4.486], [1.241, 9.235, 8.892], [8.403, 5.392, 4.396], [2.523, 5.706, 4.975], [2.108, 2.899, 2.59], [6.101, 6.394, 7.764], [8.19, 3.607, 0.432], [6.872, 0.983, 1.556], [7.029, 1.054, 6.757], [3.917, 4.613, 8.837], [10.498, 7.485, 7.282], [3.332, 1.78, 4.957], [5.273, 8.483, 3.61], [5.552, 5.731, 4.81], [3.781, 9.333, 10.469]]}}, "run_times": ["melt and quench on the learned potential PET-MAD-S 1.6 (with VASP's single points, to correct its pressure), 6 runs (102 atoms): 3,004 to 6,319 s each on 4 vCPUs (AMD EPYC, Intel Xeon).", "r²SCAN+rVV10 relaxation in VASP, 6 runs (102 atoms): 223 to 921 s each on 16 vCPUs (AMD EPYC, Intel Xeon).", "r²SCAN response to a field in VASP, 4 runs (102 atoms): 682 to 1,760 s each on 16 vCPUs (AMD EPYC, Intel Xeon).", "r²SCAN+rVV10 force constants in VASP, 4 runs (102 atoms): 602 to 826 s each on 16 vCPUs (AMD EPYC).", "r²SCAN+rVV10 elastic constants in VASP, 6 runs (102 atoms): 654 to 1,047 s each on 16 vCPUs (AMD EPYC, Intel Xeon).", "HSE06 levels in VASP, 4 runs (102 atoms): 137 to 168 s each on 16 vCPUs (AMD EPYC, Intel Xeon).", "r²SCAN optical spectrum in VASP, 4 runs (102 atoms): 417 to 656 s each on 16 vCPUs (AMD EPYC, Intel Xeon).", "r²SCAN response to a field in VASP (again, by damped steps, as the Born charges had missed their sum rule), 3 runs (102 atoms): 944 to 2,363 s each on 16 vCPUs (AMD EPYC, Intel Xeon)."]}